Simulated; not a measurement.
{"formula": "Ca2MgBi2", "space_group": "Cmc2_1", "property": "piezoelectric response", "method": {"name": "r²SCAN+rVV10, from the Berry phases and stresses of strained cells, the Born charges and the vibrations at Γ, at 0 K, with the response to a field in r²SCAN", "program": "dft", "known_error": "In our tests of r²SCAN on three crystals like wurtzite, d₃₃ was 2 to 20% from the measured one, and a soft crystal's coefficients, or those whose electrons' and atoms' parts largely cancel, can be much further off."}, "notes": ["The coefficients are the independent ones of one domain, in Voigt's notation, with x along a and y in the plane of a and b. e is for a held strain, and d for a free crystal. Both change sign in the inverted crystal.", "The remaining notes are on the crystal's structure and ground state.", "The ground state's two gaps alone don't show whether spin–orbit coupling has inverted the bands.", "Without spin–orbit coupling, the gap in r²SCAN+rVV10 of a compound of Pb, Bi or Po can be far wider than the real one, as it is in PbTe and Bi₂Te₃.", "With spin–orbit coupling a gap in r²SCAN+rVV10 is usually too narrow, unless the bands are inverted, so it needn't be nearer the real one than the gap without."], "caution": "Some of these results are doubtful; see the notes after them.", "values": {"largest_longitudinal_e_C_per_m2": 0.97, "largest_longitudinal_d_pC_per_N": 52.3, "largest_shear_d_pC_per_N": 60.2, "size_of_hydrostatic_d_pC_per_N": 23.9, "largest_longitudinal_g_mV_m_per_N": 198, "largest_thickness_coupling_k2_percent": 13.5, "largest_shear_thickness_coupling_k2_percent": 19.0, "largest_clamped_film_e31f_C_per_m2": 1.28, "largest_harvesting_figure_GPa": 7.0, "e_C_per_m2": {"e15": -0.02, "e24": -0.15, "e31": 0.18, "e32": -0.61, "e33": 0.97}, "d_pC_per_N": {"d15": -0.5, "d24": -8.6, "d31": -4.6, "d32": -23.8, "d33": 52.3}, "elastic_constants_GPa": {"C11": 87.3, "C12": 29.7, "C13": 24.6, "C22": 65.4, "C23": 20.6, "C33": 30.1, "C44": 17.2, "C55": 30.0, "C66": 34.1}}, "structure": {"cell": {"a": 4.726, "b": 17.624, "c": 7.444}, "sites": [["Ca", "4a", 0, 0.023, 0], ["Ca", "4a", 0, 0.1982, 0.3198], ["Mg", "4a", 0, 0.401, 0.1697], ["Bi", "4a", 0, 0.178, 0.7752], ["Bi", "4a", 0, 0.433, 0.7798]], "relaxed_in": "r²SCAN+rVV10", "starting_structure": "a calculated one from the Open Quantum Materials Database"}, "ground_state": {"method": "r²SCAN+rVV10", "program": "dft", "energy_above_hull_meV_per_atom": 0, "magnetic_order": "none"}, "notes_on_the_results": {"notes": ["The longitudinal e is largest in size along c, at +0.97 C/m². Of that, +0.10 comes from the electrons with the atoms held, and +0.87 from the atoms' shifts, to which the vibration at 57 cm⁻¹ (91% Bi, by kinetic energy) gives +0.44.", "A plate's most nearly longitudinal thickness vibration has a coupling k² of up to 13.5%, with the plate's normal along c. Along it, the static permittivity with the cell held is 22.6, and the stiffness against stretching is 30 GPa. A shear thickness vibration's k² is up to 19.0%, with the normal along (x, y, z) = (0.00, 0.51, 0.86). Its motion is along (x, y, z) = (0.00, −0.69, 0.72), with an e of 0.72 C/m² in size and a stiffness at zero field of 11.6 GPa. The static permittivity along that normal is 21.5.", "In a film that its substrate holds in the plane, the transverse coefficient e₃₁,f, which is the charge on its faces for a stretch in the plane, is up to 1.28 C/m² in size, with the film's normal along c. With that normal, e₃₁,f is −1.28 C/m² for a stretch along (x, y, z) = (0.00, 1.00, 0.00), against −0.61 for one across that. Of the −1.28, −0.05 comes from the electrons with the atoms held, and −1.23 from the atoms' shifts, to which the vibration at 74 cm⁻¹ (57% Ca and 43% Bi, by kinetic energy) gives −0.64. The harvesting figure e₃₁,f²/ε is up to 7.0 GPa, with the normal along c, where the film's relative permittivity is 26.1.", "In size, the largest longitudinal d is 52.3 pC/N, along c. The largest voltage coefficient g of a plate with electrodes on its faces, which is d over the free crystal's permittivity, both along its normal, is 198 mV m/N, along c. The largest shear coefficient of any cut is 60.2 pC/N in size, with the field along (x, y, z) = (0.00, 0.56, 0.83), and the shear in a plane that contains the field. The hydrostatic coefficient, which is the polarisation that an equal pressure on all sides gives, is 23.9 pC/N in size. For a field along the polar axis, in whichever sense gives the larger result, the least of the three principal strain coefficients is −23.8 pC/N.", "Spin–orbit coupling more than halves the gap in r²SCAN+rVV10, so these values, which leave it out, may be far off."]}, "run_times": {"this_property": ["r²SCAN+rVV10 finite-difference Γ-point phonons with their ground state (10 atoms, 120 k-points): 2.0 min on 16 vCPUs (AMD EPYC).", "r²SCAN DFPT permittivity and Born charges with their ground state (10 atoms, 120 k-points, 1,215-point k-mesh for the density and further k-points of its own for the field's response): 4.1 min on 16 vCPUs (AMD EPYC).", "r²SCAN+rVV10 single point with Berry-phase polarisation, 7 runs (10 atoms, 600 k-points): 26 to 50 s each on 16 vCPUs (AMD EPYC), summing to 4.3 min.", "Together these used 2.8 vCPU-hours."]}}